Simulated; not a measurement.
{"formula": "Ni15Al4Si", "space_group": "P4/mmm", "property": "electric field gradients and quadrupole couplings", "method": {"name": "r²SCAN", "program": "our DFT code", "known_error": "In our tests on 74 crystals, none a known magnet or with a U, 83 quadrupole couplings lay typically 10% from the measured ones, but small ones can be far off, and in four salts with nearly degenerate d orbitals Fe's Mössbauer splittings were mostly 1.6 to 3 times too large."}, "notes": ["The gradients are for atoms at rest. Vzz is the tensor's principal value of largest size. A coupling is the size of eQVzz/h, for the isotope's tabulated quadrupole moment Q (Stone, IAEA, INDC(NDS)-0833, 2021). A site's number counts its element's sites in the structure's order.", "The gradients are those of the magnetic state, whose order, uneven filling of the orbitals or slight distortion can give a site a gradient or an asymmetry that the structure's symmetry forbids. Where it makes a site's atoms differ, the largest is given. An NQR line leaves out the hyperfine field of that order, which would split it."], "caution": "Some of these results are doubtful; see the notes after them.", "structure": {"cell": {"a": 3.513, "c": 17.583}, "sites": [["Ni", "1a", 0, 0, 0], ["Ni", "2e", 0, 0.5, 0.5], ["Ni", "2g", 0, 0, 0.1972], ["Ni", "2g", 0, 0, 0.3992], ["Ni", "4i", 0, 0.5, 0.0961], ["Ni", "4i", 0, 0.5, 0.2986], ["Al", "2h", 0.5, 0.5, 0.1982], ["Al", "2h", 0.5, 0.5, 0.3992], ["Si", "1c", 0.5, 0.5, 0]], "relaxed_in": "r²SCAN", "starting_structure": "a calculated one from the Alexandria database"}, "values": {"sites": {"Ni1": {"Vzz_1e21_V_per_m2": -3.97, "asymmetry": 0.0, "isotope": "61Ni", "quadrupole_coupling_size_MHz": 15.6, "highest_NQR_line_MHz": 7.78}, "Ni2": {"Vzz_1e21_V_per_m2": -1.51, "asymmetry": 0.08, "isotope": "61Ni", "quadrupole_coupling_size_MHz": 5.93, "highest_NQR_line_MHz": 2.97}, "Ni3": {"Vzz_1e21_V_per_m2": -1.85, "asymmetry": 0.0, "isotope": "61Ni", "quadrupole_coupling_size_MHz": 7.26, "highest_NQR_line_MHz": 3.63}, "Ni4": {"Vzz_1e21_V_per_m2": -1.66, "asymmetry": 0.0, "isotope": "61Ni", "quadrupole_coupling_size_MHz": 6.5, "highest_NQR_line_MHz": 3.25}, "Ni5": {"Vzz_1e21_V_per_m2": -3.2, "asymmetry": 0.15, "isotope": "61Ni", "quadrupole_coupling_size_MHz": 12.5, "highest_NQR_line_MHz": 6.3}, "Ni6": {"Vzz_1e21_V_per_m2": -1.49, "asymmetry": 0.24, "isotope": "61Ni", "quadrupole_coupling_size_MHz": 5.84, "highest_NQR_line_MHz": 2.95}, "Al1": {"Vzz_1e21_V_per_m2": 0.08, "asymmetry": 0.0, "Vzz_axis": "along c", "isotope": "27Al", "quadrupole_coupling_size_MHz": 0.267, "highest_NQR_line_MHz": 0.08}, "Al2": {"Vzz_1e21_V_per_m2": -0.03}, "Si": {"Vzz_1e21_V_per_m2": -0.02}}}, "ground_state": {"method": "r²SCAN", "program": "our DFT code", "energy_above_hull_meV_per_atom": 1, "magnetic_order": "ferromagnetic"}, "notes_on_the_results": {"notes": ["At Al1, a coarser mesh of k-points changes the gradient by 11%.", "At Al2, a coarser mesh of k-points changes the gradient by 22%.", "By Löwdin's projections, Al1's p orbital along the axis of Vzz holds 0.84 electrons, and the two across it 0.84 each on average; Al2's p orbital along the axis of Vzz holds 0.85 electrons, and the two across it 0.84 each on average. These counts move charge from anions to cations, so they compare only between sites with like neighbours, and to about 0.03 electron. In our tests an imbalance of under 0.2 electron followed the gradient poorly.", "The gradient at Ni1, Ni2, Ni3, Ni4, Ni5 and Ni6 is less sure than the known error says. In our repeats of gradients over 0.3 × 10²¹ V/m² that passed our other checks, our DFT code's and VASP's sizes differed by over a quarter at 17 of 48 sites of Ni and 12 of 44 of Ir, against 4% of all others.", "At Ni1, Ni2, Ni3, Ni4, Ni5, Ni6 and Si, a coarser mesh of k-points may change the gradient by up to a quarter, or by 0.04 × 10²¹ V/m² where it is small.", "At Al2 the asymmetry comes out as 0.00, with Vzz along c, and 27Al's coupling and highest NQR line as 0.09 and 0.027 MHz. Only Vzz is given as a value, and it shows only that the gradient is near zero, since in a metal so small a one may be mostly the k-mesh's noise.", "At Si the asymmetry comes out as 0.00. Only Vzz is given as a value, and it shows only that the gradient is near zero, since in a metal so small a one may be mostly the k-mesh's noise.", "The remaining notes are on the crystal's structure and ground state.", "DFT often gives a metal weak moments that the real one lacks, so this one's may not be real."]}, "run_times": {"this_property": ["Our DFT code, r²SCAN single point with electric field gradients, 2 runs (20 atoms, spin-polarised): 78 s (392 k-points) and 1.7 min (900 k-points) on 16 vCPUs (Intel Xeon).", "Our DFT code, r²SCAN single point (20 atoms, 968 k-points, spin-polarised): 2.4 min on 16 vCPUs (Intel Xeon).", "Together these used 86 vCPU-minutes."]}}